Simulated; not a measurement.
{"formula": "LaNi2Ga3", "space_group": "Cmcm", "property": "orbital make-up of the electronic states", "method": {"name": "r²SCAN, with Löwdin's projections of the states", "program": "our DFT code", "known_error": "In our tests on 61 crystals, our DFT code and VASP agreed within 0.05 eV on a centre and 1 point on a share nine times in ten, but another choice of orbitals often changes a share by 10 to 60% of itself, and typically moves a centre by 0.1 eV, or by 0.3 for an early metal's d and 0.7 for a metal's p."}, "notes": ["Our DFT code projects the states on free atoms' orbitals, made orthogonal by Löwdin's method, and our own script averages over energy, so counts and shares are approximate.", "A shell's centre is the mean energy of the middle 80% of its filled states, over all its element's atoms, and its marks are the means around their 10% and 90% points. Its count includes its share of the bonds, so a formally empty shell has one too.", "Energies are from the Fermi level, and states are counted down to −12 eV, or −17 for La 5d, Ga 4s and Ga 4p. A shell may have gaps between its marks, so its centre is a mean and needn't be a level. Weight in a distant band can pull a mark far out, and the centre too.", "Densities of states are of both spins, and are converged to about 5%, except beside narrow peaks and in dips. Those at the Fermi level are averaged over about 0.1 eV, so beside a steep edge they take in its tail.", "The rest of the states lies in shells that aren't named, such as most elements' outer s, or in no orbital, as between the atoms. Most metals' empty p shells aren't projected on, so their neighbours' counts and shares take in part of that weight.", "The d shell of La is wide enough to take in part of the neighbours' states, so its weight in the filled states and at the Fermi level can be too high.", "The f shell of La is empty in the free atom, so its count is mixed in from other states, and its weight in the filled states and at the Fermi level depends much on the projection."], "caution": "The crystal's structure or ground state is in some doubt; see the notes after the results.", "values": {"filled_shells": {"La 5d": {"electrons_per_atom": 2.3, "centre_eV": -2.46, "lower_mark_eV": -7.2, "upper_mark_eV": -0.4}, "La 4f": {"electrons_per_atom": 0.2, "centre_eV": -1.75, "lower_mark_eV": -5.0, "upper_mark_eV": -0.3}, "Ni 3d": {"electrons_per_atom": 8.9, "centre_eV": -2.1, "lower_mark_eV": -3.5, "upper_mark_eV": -1.0}, "Ga 4s": {"electrons_per_atom": 1.1, "centre_eV": -7.05, "lower_mark_eV": -9.7, "upper_mark_eV": -3.2}, "Ga 4p": {"electrons_per_atom": 2.2, "centre_eV": -3.42, "lower_mark_eV": -7.7, "upper_mark_eV": -0.8}}, "states_at_the_fermi_level_per_eV_per_atom": 0.46, "mean_states_per_eV_per_atom_in_ranges_from_the_fermi_level": {"−1.5 to 0 eV": 0.76, "−0.3 to 0 eV": 0.43, "0 to 0.3 eV": 0.54, "0 to 1.5 eV": 0.49}, "shares_at_the_fermi_level_percent": {"Ni 3d": 41, "Ga 4p": 25, "La 5d": 25, "La 4f": 3, "Ga 4s": 2, "the rest": 4}, "states_at_the_fermi_level_per_eV_per_atom_of_its_element": {"La 5d": 0.69, "La 4f": 0.073, "Ni 3d": 0.57, "Ga 4s": 0.017, "Ga 4p": 0.23}}, "structure": {"cell": {"a": 10.028, "b": 7.786, "c": 5.113}, "sites": [["La", "4c", 0, 0.158, 0.25], ["Ni", "8e", 0.2972, 0, 0], ["Ga", "4c", 0, 0.564, 0.25], ["Ga", "8g", 0.1929, 0.7801, 0.25]], "relaxed_in": "r²SCAN", "starting_structure": "a calculated one from the Alexandria database"}, "ground_state": {"method": "r²SCAN", "program": "our DFT code", "energy_above_hull_meV_per_atom": 0, "magnetic_order": "none"}, "notes_on_the_results": {"notes": ["Within 1.5 eV of the Fermi level the density of states, per eV and atom and averaged over about 0.1 eV, is highest (1.45) at −1.30 eV. It stays above half of that from −2.58 to −1.02 eV, which reaches beyond those 1.5 eV. Within 1.5 eV of the Fermi level it is lowest (0.29) at +0.45 eV.", "The remaining notes are on the crystal's structure and ground state.", "Learned potentials relaxed some other structures of this formula and put them higher, and DFT didn't calculate them, so one may still be lower."]}, "run_times": {"this_property": ["Our DFT code, r²SCAN single point with density of states (12 atoms, 252 k-points, 1,573-point k-mesh for the density of states): 31 s on 16 vCPUs (AMD EPYC)."]}}